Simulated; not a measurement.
{"formula": "RbBa2P5O15", "space_group": "Pc", "property": "relaxed structure and ground state", "method": {"name": "optB88-vdW", "program": "VASP 6.6.1", "in_general": "The crystal is relaxed with density functional theory in VASP, a plane-wave PAW code, using optB88-vdW, a nonlocal van der Waals functional, with spin. DFT starts from a learned potential's guess (PET-MAD or PET-OMat) where that lies near the starting structure, and from the starting structure too where the guess goes far. A few collinear magnetic orders are tried wherever a moment survives, and the relaxation keeps the starting symmetry unless such an order lowers it. All this is at 0 K, for perfectly ordered crystals, without zero-point energy, spin–orbit coupling or a Hubbard U. VASP gives the energies, forces and stresses, and our own optimiser moves the atoms and the cell, with the stress corrected for the finite cutoff."}, "values": {"volume_Å3_per_atom": 15.07, "density_g_per_cm3": 3.62, "formation_energy_eV_per_atom": -2.617, "band_gap_eV": 5.25, "least_direct_gap_eV": 5.28, "magnetic_order": "none"}, "structure": {"cell": {"a": 8.702, "b": 7.32, "c": 13.88, "beta": 128.39}, "sites": [["Rb", "2a", 0.0001, 0.1377, 0.0022], ["Ba", "2a", 0.1849, 0.3406, 0.3808], ["Ba", "2a", 0.5915, 0.3738, 0.2899], ["P", "2a", 0.0915, 0.3961, 0.6071], ["P", "2a", 0.3923, 0.1601, 0.9854], ["P", "2a", 0.4172, 0.1502, 0.7826], ["P", "2a", 0.7592, 0.3475, 0.6188], ["P", "2a", 0.8068, 0.0491, 0.1885], ["O", "2a", 0.1982, 0.4518, 0.1993], ["O", "2a", 0.2376, 0.2272, 0.643], ["O", "2a", 0.2974, 0.0131, 0.4816], ["O", "2a", 0.3265, 0.2137, 0.8515], ["O", "2a", 0.3595, 0.3282, 0.0339], ["O", "2a", 0.4201, 0.0529, 0.2748], ["O", "2a", 0.5762, 0.3619, 0.4876], ["O", "2a", 0.5946, 0.2638, 0.8302], ["O", "2a", 0.6235, 0.127, 0.0556], ["O", "2a", 0.7541, 0.1653, 0.6819], ["O", "2a", 0.811, 0.1241, 0.2911], ["O", "2a", 0.818, 0.5002, 0.7074], ["O", "2a", 0.9368, 0.2943, 0.6155], ["O", "2a", 0.9831, 0.0801, 0.1957], ["O", "2a", 0.9914, 0.4411, 0.4745]], "relaxed_in": "optB88-vdW", "starting_structure": "a measured one from the Crystallography Open Database", "before_relaxation": {"space_group": "Pc", "cell": {"a": 8.681, "b": 7.312, "c": 13.837, "beta": 128.5}, "sites": [["Rb", "2a", 0, 0.1419, 0], ["Ba", "2a", 0.1846, 0.3415, 0.3802], ["Ba", "2a", 0.5922, 0.3731, 0.2901], ["P", "2a", 0.092, 0.395, 0.6084], ["P", "2a", 0.3895, 0.158, 0.984], ["P", "2a", 0.4145, 0.1497, 0.7819], ["P", "2a", 0.761, 0.3446, 0.6209], ["P", "2a", 0.8058, 0.0506, 0.1867], ["O", "2a", 0.1997, 0.4541, 0.1991], ["O", "2a", 0.2359, 0.2261, 0.6442], ["O", "2a", 0.291, 0.0118, 0.4781], ["O", "2a", 0.3274, 0.2117, 0.851], ["O", "2a", 0.3575, 0.3255, 0.0327], ["O", "2a", 0.4195, 0.0506, 0.2748], ["O", "2a", 0.5796, 0.3578, 0.4915], ["O", "2a", 0.5911, 0.2612, 0.8286], ["O", "2a", 0.6195, 0.1222, 0.0555], ["O", "2a", 0.7635, 0.1626, 0.6838], ["O", "2a", 0.8168, 0.1234, 0.2912], ["O", "2a", 0.8184, 0.4955, 0.7093], ["O", "2a", 0.9381, 0.2991, 0.6175], ["O", "2a", 0.9764, 0.0848, 0.1891], ["O", "2a", 0.9928, 0.4389, 0.4768]]}}, "measured": ["Measured at 173 K: a = 8.681 Å, b = 7.312 Å, c = 13.837 Å and β = 128.50° (Zhao et al., Journal of the American Chemical Society, 2014; COD 4121993). The relaxed volume is 0.8% larger. In the measured cell, the relaxed fractional coordinates put every atom within 0.08 Å of its measured place."], "notes_on_the_results": {"notes": ["Relaxed RbBa₂P₅O₁₅: space group Pc, 46 atoms in the primitive cell, 15.07 Å³ per atom, 3.62 g/cm³", "Neighbours: Rb has 10 O at 2.81 to 3.54 Å [2 more O at 3.72 to 3.78 Å]. Ba1 and Ba2 have 8 O at 2.64 to 3.10 Å [more O from 3.47 Å]. P1, P2, P3, P4 and P5 have 4 O at 1.49 to 1.66 Å. O1, O5 and O15 have 1 P at 1.50 to 1.51 Å, 2 Ba at 2.72 to 2.95 Å and 1 Rb at 3.10 to 3.20 Å. O2 and O10 have 2 P at 1.61 to 1.66 Å (128 to 137° apart) and 1 Rb at 3.20 to 3.54 Å. O3 and O6 have 1 P at 1.49 to 1.50 Å, 1 Ba at 2.64 to 2.72 Å and 1 Rb at 2.98 to 3.30 Å. O4, O9 and O13 have 2 P at 1.60 to 1.64 Å (130 to 138° apart). O7 and O12 have 1 P at 1.50 Å and 2 Ba at 2.75 to 2.97 Å. O8 and O14 have 1 P at 1.49 to 1.50 Å, 1 Ba at 2.71 to 2.78 Å and 1 Rb at 2.81 to 2.92 Å. O11 has 1 P at 1.50 Å, 2 Ba at 2.64 and 3.10 Å and 1 Rb at 3.00 Å. The shortest Ba–P distance is 3.41 Å and Rb–P 3.57 Å.", "Formation energy: −2.617 eV per atom, from bcc Rb (space group Im-3m), bcc Ba (space group Im-3m), black P (space group Cmce; measured enthalpies usually start from red P or else from white P, which lies higher) and O₂ molecules.", "Magnetism: no moments survive from a start with parallel spins.", "Band gap (optB88-vdW): 5.25 eV, indirect, from the zone-boundary point k = (0.5, 0.5, 0) to Γ. The least direct gap is 5.28 eV, at Γ. Here k is in the reciprocal axes of the conventional cell."]}, "run_times": {"this_calculation": ["The learned potential PET-MAD, first guess at the structure, which DFT may not use (46 atoms): 21 s on 4 vCPUs (AMD EPYC).", "VASP, optB88-vdW single point, 2 runs (46 atoms): 4.8 min (8 k-points, spin-polarised, light settings) and 7.4 min (36 k-points) on 32 vCPUs.", "The learned potential PET-OMat, finite-difference Hessian to precondition DFT's relaxation (46 atoms): 23 s on 4 vCPUs (AMD EPYC).", "VASP, optB88-vdW relaxation (46 atoms, 8 k-points, 4 steps): 11 min on 32 vCPUs (AMD EPYC).", "VASP, optB88-vdW single point with band energies (46 atoms, 18 k-points, bands at 81 k-points): 26 min on 32 vCPUs (AMD EPYC).", "Together these used 27 vCPU-hours."]}}